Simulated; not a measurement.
{"formula": "Sc4CuZn2Al", "space_group": "R-3m", "property": "optical response and colour of a metal", "method": {"name": "r²SCAN", "program": "our DFT code", "known_error": "In our tests on 21 metals, its reflectance near 633 nm missed the measured one by 4 percentage points in the median, but by 19 to 28 in copper, TiN and AuAl₂, and in an earlier test by 38 in VN."}, "notes": ["The spectrum is that of independent particles, without local fields or spin–orbit coupling. The free electrons' damping isn't calculated, but taken as 0.1 eV. The transitions between bands are smeared by 0.1 eV, and their lifetimes, which would smooth peaks and dips, are left out.", "A reflectance is a flat surface's at normal incidence, and the colour is that of its mirror reflection in daylight. They and ε are means over polarisations. The film is free-standing and has that mean ε, and the sunlight is AM1.5G. The sphere is far smaller than the wavelength, and a value for a range is a mean over photon energy.", "The lowest plasmon is taken as the first energy at which ε₁ rises through zero with an ε₂ under 2, or under 5 if that zero is sharp. The strongest peak of energy loss can lie far higher. Over 8 eV ε₁ often grazes zero, so the plasmon can be many eV wide, and another zero could have counted. Its energy hasn't been tested against measurement."], "structure": {"cell": {"a": 4.702, "c": 22.961}, "sites": [["Sc", "6c", 0, 0, 0.1202], ["Sc", "6c", 0, 0, 0.371], ["Cu", "3a", 0, 0, 0], ["Zn", "6c", 0, 0, 0.2462], ["Al", "3b", 0, 0, 0.5]], "relaxed_in": "r²SCAN", "starting_structure": "a calculated one from the Alexandria database"}, "values": {"unscreened_plasma_energy_of_free_electrons_eV": 3.85, "least_unscreened_plasma_energy_over_polarisations_eV": 3.79, "polarisation_of_plasmon_and_onset": "none, as they are those of the mean ε", "lowest_plasmon_eV": 13.47, "interband_onset_eV": null, "reflectance_percent": {"450 nm": 47, "550 nm": 49, "633 nm": 51, "650 nm": 51}, "permittivity_at_633_nm": {"ε1": 1.3, "ε2": 18}, "interband_ε2": {"0.5 eV": 32, "0.75 eV": 11, "1 eV": 9.2, "1.25 eV": 16, "1.5 eV": 20, "2 eV": 18, "3 eV": 12, "5 eV": 8.5}, "colour_CIELAB": {"L*": 76, "a*": 1, "b*": 2, "C*": 3}, "sunlight_absorbed_by_an_opaque_piece_percent": 48, "daylight_through_a_10_nm_film_percent": 28, "width_of_hyperbolic_range_eV": 0.0, "absorption_of_a_small_sphere_in_water_um2_per_um3": {"400 to 700 nm": 17, "700 to 1350 nm": 7.1}, "mean_interband_ε2_from_800_to_2500_nm": 15}, "ground_state": {"method": "r²SCAN", "program": "our DFT code", "energy_above_hull_meV_per_atom": 9, "magnetic_order": "none"}, "repeats": [{"of": "a metal's optical spectrum", "report": ["Where the record gives no value, any figure that this repeat has for it isn't a value either.", "Optical spectrum by independent particles, in VASP with r²SCAN, on the structure that r²SCAN relaxed in our DFT code, without local fields or spin–orbit coupling. It takes from our DFT code what the highest bands add to ε₁. The free electrons' damping isn't calculated, but taken as 0.1 eV. VASP smears the transitions by 0.19 eV, against 0.1 in our DFT code, so more of the lowest ones' absorption can show at 0.5 eV. VASP's usual k-meshes left some of the spectrum's values unsettled, so they are all from a denser run.", "The free electrons' plasma energy is 3.71 eV (3.7 across c and 3.6 along c). The mean ε₁ first rises through zero at 1.05 eV, but with an ε₂ of 12 that is too damped to count as a plasmon. The lowest zero that is sharp, or has little loss, is the plasmon at 13.47 eV.", "The transitions between bands give a mean ε₂ of 38 at 0.5 eV, 11 at 1 eV, 18 at 2 eV, 12 at 3 eV and 8.3 at 5 eV. Up to 8 eV, it has peaks of 20 at 1.6 eV and 9.5 at 6.0 eV. It is already over 1 at 0.3 eV, the lowest energy that is looked at, so no onset is given. A clear window, in which it stays under 1 just above the plasmon, is looked for only where the plasmon lies under 5 eV.", "At 633 nm (1.96 eV) the mean ε is 1.4 + 18i, which carries no surface plasmon at this wavelength, so that the quality −ε₁/ε₂ counts as 0, and a flat surface reflects 51%, as a mean over polarisations.", "It reflects 47% at 450 nm, 49% at 550 nm and 51% at 650 nm. In daylight that is a lightness L* of 75, with a* = 1 (red is positive and green negative) and b* = 2 (yellow is positive and blue negative), for a chroma of 2.", "An opaque piece absorbs 48% of sunlight (AM1.5G), and a free film 10 nm thick, with its ε averaged over directions, would pass 28% of daylight.", "A sphere of it in water, far smaller than the wavelength, has a cross-section for absorption, in μm² for each μm³, of 17 from 400 to 700 nm and 7.2 from 700 to 1350 nm, as means over photon energy. Between 0.5 and 5 eV its most prominent peak is at 1.00 eV, where it is 8.9 and ε is −2.6 + 11i. By 5 eV it has risen further, to 57. The sphere's plasmon needs ε₁ near −3.5 and a small ε₂.", "From 800 to 2500 nm the transitions between bands give a mean ε₂ of 17. Within that range their ε₂ is 38 at 0.5 eV, 13 at 0.75 eV, 11 at 1 eV, 16 at 1.25 eV and 20 at 1.5 eV.", "From 3.56 eV to 4.12 eV, ε₁ is negative for one polarisation and positive for another, and that is the widest of several such stretches. But to count as hyperbolic it has to be larger in size than ε₂ in both, and no such range is 0.05 eV wide. Within that stretch it comes nearest at 3.68 eV, where ε is 0.34 + 8.7i across c and −0.33 + 8.7i along c.", "These values are from the mean of the spectra on several k-meshes, whose plasma energies are 3.6, 3.7 and 3.8 eV."]}], "notes_on_the_results": {"notes": ["The free electrons' plasma energy is 3.85 eV (3.9 across c and 3.8 along c). The mean ε₁ first rises through zero at 1.04 eV, but with an ε₂ of 11 that is too damped to count as a plasmon. The lowest zero that is sharp, or has little loss, is the plasmon at 13.47 eV.", "Up to 8 eV, the mean ε₂ of the transitions between bands has local peaks of 20 at 1.6 eV and 9.8 at 6.0 eV. It is already over 1 at 0.3 eV, the lowest energy that is looked at, so no onset is given. A clear window, in which it stays under 1 just above the plasmon, is looked for only where the plasmon lies under 5 eV.", "Between 0.5 and 5 eV, a small sphere of it in water absorbs with its most prominent peak at 0.99 eV, where its cross-section for each volume is 10 μm² per μm³ and ε is −2.7 + 9.8i. By 5 eV that cross-section has risen further, to 55. The sphere's plasmon needs ε₁ near −3.5 and a small ε₂.", "From 4.71 eV to 5.01 eV, ε₁ is negative for one polarisation and positive for another, and that is the widest of several such stretches. But to count as hyperbolic it has to be larger in size than ε₂ in both, and no such range is 0.05 eV wide. Within that stretch it comes nearest at 4.94 eV, where ε is −0.46 + 8.4i across c and 0.46 + 8.7i along c."]}, "run_times": {"this_property": ["Our DFT code, r²SCAN single point with independent-particle optics (8 atoms, 500 k-points, 110 bands, k·p interpolation between the k-points): 71 s on 4 vCPUs (AMD EPYC)."]}}